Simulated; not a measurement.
{"formula": "SrCaCu2F8", "space_group": "I-4", "property": "refractive index and optical absorption", "method": {"name": "r²SCAN by independent particles, moved to HSE06's gap, without excitons, local fields, phonons or spin–orbit coupling", "program": "dft", "known_error": "We have no test on magnets, and in our tests on 54 other crystals with direct gaps over 1.2 eV, it missed the refractive index measured below the gap by 3% on average."}, "notes": ["The onsets share the error of HSE06's gap. In our tests on 44 magnetic insulators of 3d metals, HSE06 missed the measured gap, mostly an edge of absorption, by 0.7 eV on average, and was usually too wide.", "Coordinates of k are in the reciprocal axes of the conventional cell.", "The remaining notes are on the crystal's structure and ground state.", "r²SCAN can choose the wrong magnetic order, or give one to a crystal that really has none."], "caution": "Some of these results are doubtful; see the notes after them.", "values": {"refractive_index_at_long_wavelengths": 1.47, "electronic_permittivity": 2.17, "refractive_index_at_589_nm": 1.48, "refractive_index_at_589_nm_by_polarisation": {"across c": 1.5, "along c": 1.45}, "birefringence_at_long_wavelengths": 0.042, "birefringence_at_589_nm": 0.045, "abbe_number": 80, "onset_of_direct_absorption_at_1_per_μm_eV": 5.23, "onset_above_band_gap_eV": 0.08, "onset_of_direct_absorption_at_10_per_μm_eV": 7.32, "direct_absorption_at_589_nm_per_μm": 0, "efficiency_of_an_ideal_solar_cell_0.5_μm_thick_by_direct_absorption_percent": 0.0}, "structure": {"cell": {"a": 5.539, "c": 10.559}, "sites": [["Sr", "2a", 0, 0, 0], ["Ca", "2c", 0, 0.5, 0.25], ["Cu", "2b", 0, 0, 0.5], ["Cu", "2d", 0, 0.5, 0.75], ["F", "8g", 0.1286, 0.2946, 0.4405], ["F", "8g", 0.1558, 0.7864, 0.8034]], "relaxed_in": "r²SCAN", "starting_structure": "a calculated one from the Alexandria database"}, "ground_state": {"method": "r²SCAN", "program": "dft", "energy_above_hull_meV_per_atom": 80, "magnetic_order": "ferrimagnetic"}, "notes_on_the_results": {"notes": ["Every transition is moved up by 3.24 eV, which makes the least direct gap 5.22 eV, as in HSE06. The band gap in HSE06 is 5.14 eV, and without a phonon or the flip of a spin nothing is absorbed between the two.", "The transition across r²SCAN's least direct gap, at the zone-boundary point k = (0, 0, 1), is weak: its Kane energy 2|p|²/m is 0.01 eV, as a mean over polarisations (0.02 across c and 0.00 along c). That is summed over the 2 transitions within about 0.03 eV of the lowest. No transition at that point up to 3.0 eV higher has a mean Kane energy of 1 eV.", "The polarisations' onsets lie close together: their spread, from where one reaches 1 per μm to where all do, is 0.04 eV.", "Up to 12 eV, the mean ε₂, smoothed by 0.1 eV, has 5 peaks, of which the lowest in energy and the most prominent are 0.22 at 5.9 eV, 0.46 at 7.5 eV, 1.8 at 9.0 eV and 0.56 at 9.9 eV.", "The shift exceeds the gap that it corrects, so the strength of the absorption near the edge is uncertain. Where that absorption is strong, the index is uncertain too, even at long wavelengths. In a magnet one shift for all transitions is crude, and those within an ion's own shell, which colour many such crystals, are missing.", "The remaining notes are on the crystal's structure and ground state.", "Its opposed Cu moments are equal, as in an antiferromagnet, and it counts as ferrimagnetic only because no symmetry relates their sites.", "Without a U, the gap in r²SCAN of a compound with moments on an open d shell can be several times too narrow."]}, "run_times": {"this_property": ["HSE06 single point (12 atoms, 4×4×4 k-mesh, spin-polarised): 29 s on 16 vCPUs (AMD EPYC).", "r²SCAN single point with independent-particle optics, 2 runs (12 atoms, 256 k-points, spin-polarised): 90 s (1 k-point for the optics, 28 empty bands) and 7.9 min (46 empty bands, k·p interpolation between the k-points) on 4 vCPUs (AMD EPYC).", "Together these used 45 vCPU-minutes."]}}